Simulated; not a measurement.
{"material": "Fd-3m HfMo₂(100) on Fm-3m ScAs(100)", "family": "joints between two conductors", "design": {"substrate": "ScAs", "film": "HfMo2", "fit": 1}, "method": "One abrupt interface between two stoichiometric slabs in vacuum, at 0 K, with the film strained to the substrate. Indices are on the axes of each space group's standard setting. Each crystal was relaxed beforehand in r²SCAN+rVV10 in VASP. The learned potential PET-MAD ranked its faces and endings, and with D3 chose the arrangement, and but for magnetic metals and some other magnets set the film's thinning and inner displacements and each slab's far face, which DFT holds as they are. r²SCAN+rVV10 in our DFT code (PAW, 480 eV, dipole correction) relaxed up to 6 Å on each side of the interface, and the same atoms of each slab alone, for up to three pairs of endings. The values are those of the pair with the highest work of separation less the cost of its two cuts, which is the potential's less what the bare slabs gain in DFT.", "check_against_measurements": {"summary": "The works were compared with published values for 30 pairs. The 6 pairs of solid elements, whose values rest on estimated surface energies, were 0.27 J/m² off (root mean square), but the 24 of a metal on a carbide, nitride or boride, mostly measured as liquid drops and then raised by 28% (the median by which the solid metals' calculated surface energies exceed their liquids' measured surface tensions), were 1.3 J/m² too high on average, and their differences hardly beat predicting none (1.15 against 1.26 J/m²). The work functions of 41 faces, nearly all of elements, were 0.31 eV off, and 0.11 eV too low on average. Works between other compounds, and the distance, are unchecked. About a fifth of the library was added after this comparison: most of its magnets, ordered alloys and semimetals, every crystal of over 24 atoms, and those with Pr, Nd or a noble gas.", "properties": {"work of separation": {"bar": "missed, with an error in a change of 1.18 J/m², against a bar of 0.45 and 1.44 for predicting no change", "least_change_taken_as_resolved": "1.45 J/m²"}, "contact potential": {"bar": "missed, with an error in a change of 0.41 eV, against a bar of 0.30 and 0.82 for predicting no change", "least_change_taken_as_resolved": "0.45 eV"}}}, "warnings": ["Nothing tests how far the two crystals would react in time, or whether this interface could be grown. Other faces, endings or oxygen contents can give very different values."], "caution": "Some of these results are doubtful; see the notes after them.", "substrate": {"formula": "ScAs", "space_group": "Fm-3m", "lattice_lengths_A": [5.47, 5.47, 5.47], "face": "(100)", "cells_in_the_ending": 1, "outer_planes_before_relaxing": "ScAs, ScAs at 2.7 Å", "on_the_relaxed_bare_face": "each element's outermost atom lies at a depth of 0.0 Å for As and 0.2 Å for Sc", "bare_work_function_eV": 4.34}, "film": {"formula": "HfMo2", "space_group": "Fd-3m", "lattice_lengths_A": [7.535, 7.535, 7.535], "face": "(100)", "cells_in_the_ending": 1, "outer_planes_before_relaxing": "Mo₂, Hf at 0.9 Å, Mo₂ at 1.9 Å, Hf at 2.8 Å", "on_the_relaxed_bare_face": "each element's outermost atom lies at a depth of 0.0 Å for Mo and 0.8 Å for Hf", "note": "The lattice lengths are the unstrained crystal's, and the bare levels the strained film's.", "bare_work_function_eV": 3.81}, "fit": "1 cell of HfMo₂(100) on 2 of ScAs(100), with [01-1] along [001], in 29.9 Å² and 41 atoms; the film is strained by +2.7% and +2.7% in the plane and −2.8% along its normal", "values": {"work_of_separation_J_per_m2": 2.85, "shortest_distance_across_A": 2.67, "contact_potential_eV": -0.53}, "standard_errors": {}, "definitions": {"work_of_separation_J_per_m2": "The energy to part the interface into two relaxed slabs, with the film still strained.", "shortest_distance_across_A": "The shortest distance between an atom of the substrate and one of the film.", "contact_potential_eV": "The film's work function less the substrate's, on the bare faces that join."}, "search": ["the learned potential PET-MAD, with D3's dispersion, relaxed 30 placings of 3 pairs of endings, and has a work of separation of 3.02 J/m² for this one", "ScAs ends, before relaxing and in one cell of its face, in ScAs, ScAs at 2.7 Å", "HfMo₂ ends, before relaxing and in one cell of its face, in Mo₂, Hf at 0.9 Å, Mo₂ at 1.9 Å, Hf at 2.8 Å"], "other_endings": ["in the same DFT with HfMo₂ ending in Hf, Mo₂ at 0.9 Å, Hf at 1.9 Å, Mo₂ at 2.8 Å, which ranks 0.26 J/m² behind: contact potential −0.70 eV and work of separation 2.55 J/m², with a bare work function of 3.64 eV for HfMo₂ and Hf–As nearest across (its joined cell's furthest atom, of As, moved 0.70 Å)", "in the same DFT with HfMo₂ ending in Mo, Hf at 0.9 Å, Mo₂ at 1.9 Å, Hf at 2.8 Å (the cut goes through a plane of Mo₂, and leaves it partly filled, with Mo), which ranks 0.76 J/m² behind: contact potential −0.80 eV and work of separation 2.32 J/m², with a bare work function of 3.54 eV for HfMo₂ and Mo–As nearest across (its joined cell's furthest atom, of Mo, moved 0.42 Å)"], "bonding": "shortest distance across 2.67 Å (Mo–As, the film's atom first); contacts within 1.17 times their covalent radii and 0.7 Å of both atoms' shortest: Mo–As 13.4 per nm² at 2.67–2.73 Å, Hf–As 3.3 per nm² at 2.83 Å, Mo–Sc 13.4 per nm² at 2.88–3.08 Å, Hf–Sc 3.3 per nm² at 3.42 Å", "structure": {"cell_A": [[3.868, 3.868, 0.0], [-3.868, 3.868, 0.0], [0.0, 0.0, 38.4]], "symbols": "Sc As Sc As Sc As Sc As Sc As Sc As Sc As Sc As Sc As Sc As Hf Mo Mo Hf Mo Mo Hf Mo Mo Hf Mo Mo Hf Mo Mo Hf Mo Mo Hf Mo Mo", "substrate_atoms": 20, "positions_from_the_learned_potential_A": [[-0.0, 0.0, 7.13], [1.94, 1.94, 6.95], [1.93, 1.94, 9.75], [3.87, 3.87, 9.77], [0.0, 0.0, 12.49], [1.93, 1.93, 12.49], [1.92, 1.94, 15.21], [0.01, 7.73, 15.16], [0.11, 7.62, 17.74], [1.88, 1.99, 18.0], [-0.0, 3.87, 7.13], [-1.93, 1.94, 6.95], [-1.93, 1.94, 9.75], [-0.0, 3.87, 9.77], [0.0, 3.87, 12.49], [1.93, 5.8, 12.49], [-1.92, 1.92, 15.2], [-0.01, 3.88, 15.24], [-0.06, 3.93, 17.93], [2.02, 5.72, 18.24], [1.15, 2.71, 31.45], [-1.8, 3.62, 30.73], [0.23, 5.65, 30.73], [3.1, 4.64, 29.9], [-1.74, 5.6, 29.02], [0.19, 3.67, 29.01], [1.16, 6.57, 28.09], [2.12, 3.66, 27.21], [0.2, 1.74, 27.21], [-0.77, 4.64, 26.29], [2.13, 5.6, 25.37], [0.19, 7.54, 25.37], [1.16, 2.71, 24.47], [-1.73, 3.67, 23.53], [0.2, 5.6, 23.54], [-0.77, 0.78, 22.69], [-1.71, 5.58, 21.77], [0.21, 3.66, 21.69], [1.16, 6.57, 20.81], [2.17, 3.68, 20.0], [0.19, 1.7, 20.0]], "relaxed_positions_A": [[-0.0, 0.0, 7.13], [1.94, 1.94, 6.95], [1.93, 1.94, 9.75], [3.87, 3.87, 9.77], [0.0, 0.0, 12.49], [1.93, 1.93, 12.49], [1.92, 1.95, 15.21], [0.01, 7.73, 15.17], [0.1, 7.64, 17.76], [1.88, 1.99, 18.0], [-0.0, 3.87, 7.13], [-1.93, 1.94, 6.95], [-1.93, 1.94, 9.75], [-0.0, 3.87, 9.77], [0.0, 3.87, 12.49], [1.93, 5.8, 12.49], [-1.93, 1.93, 15.2], [-0.01, 3.88, 15.25], [-0.07, 3.94, 17.96], [2.0, 5.73, 18.24], [1.17, 2.69, 31.48], [-1.78, 3.61, 30.77], [0.25, 5.64, 30.77], [3.12, 4.62, 29.94], [-1.72, 5.58, 29.05], [0.21, 3.65, 29.04], [1.18, 6.55, 28.12], [2.14, 3.65, 27.24], [0.22, 1.72, 27.24], [-0.75, 4.62, 26.32], [2.15, 5.59, 25.41], [0.21, 7.52, 25.41], [1.18, 2.69, 24.51], [-1.72, 3.65, 23.57], [0.22, 5.59, 23.57], [-0.76, 0.76, 22.71], [-1.7, 5.56, 21.78], [0.22, 3.65, 21.73], [1.19, 6.55, 20.82], [2.19, 3.69, 20.04], [0.18, 1.67, 20.04]], "largest_force_eV_per_A": 0.026}, "notes_on_the_results": {"warnings": ["ScAs has few states at its Fermi level, which its faces, strain or doping can therefore move, and it's calculated without spin–orbit coupling."]}, "run_times": ["structure search with the learned potential PET-MAD and D3 (41 atoms): 123 s on 16 vCPUs (AMD EPYC).", "r²SCAN+rVV10 relaxation of a slab in our DFT code, 7 runs (20 to 41 atoms): 39 to 262 s each on 16 vCPUs (AMD EPYC, Intel Xeon).", "r²SCAN+rVV10 single point of a slab in our DFT code, 7 runs (20 to 41 atoms): 61 to 559 s each on 16 vCPUs (AMD EPYC, Intel Xeon)."]}